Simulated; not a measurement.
{"material": "amorphous Ti₀.₇Ta₀.₃O₂.₁₅ on 4H-SiC", "family": "amorphous insulators on GaN and silicon carbide", "design": {"channel": "4H-SiC", "host": "Ti", "guest": "Ta", "share": 0.3, "nitrogen": 0}, "what": "one periodic stack of amorphous Ti₀.₇Ta₀.₃O₂.₁₅ and 4H-SiC(0001), with two interfaces", "formula": "Ta10Ti23C120H24O83Si120", "method": "Quenched from the melt with the learned potential PET-MAD, and partly relaxed in r²SCAN with the channel's inner planes held. The barriers use this stack's line-up, HSE06 edges for the channel, and dielectric-dependent PBE0 edges for the vibrating glass. The channel is two mirrored halves, whose backs are capped with hydrogen and face each other across a gap.", "check_against_measurements": {"summary": "Barriers for holes were compared with 18 photoemission values from three groups, mostly of simple oxides on GaN. A change of insulator within one group's values was 0.63 eV off, against 1.03 eV for predicting no change, but among the metal oxides alone it was hardly better than predicting no change. Barriers for electrons failed the same check (1.6 eV off, no better than no change), and oxynitrides, the interface's own dipole and the other properties are unchecked.", "properties": {"barrier for holes": {"bar": "missed, with an error in a change of 0.63 eV, where 0.5 was allowed and predicting no change gives 1.03", "least_change_taken_as_resolved": "0.65 eV"}}, "failed": {"barrier for electrons": "an error in a change of 1.63 eV, against a bar of 0.50 and 1.60 for predicting no change"}}, "known_limit": "Against 12 measured cases on GaN and SiC, ten of this method's conduction edges were within about 0.8 eV, as often high as low. MgO's was about 3 eV too low, and that of an oxide of Al and Ti 1.5 eV too high. So a change in the barrier for electrons between insulators was no better than predicting none.", "caveats": ["By our own rule, a cell is partly crystallised if its cations' strongest Bragg peak is over half a perfect crystal's. Glassy ones have 0.15 to 0.4 of it, and some lie between.", "The hybrid's gaps of these glasses can miss those of real films by about 2 eV either way. Silica's is 9.9 eV against a measured 8.9 (Afanas'ev and Stesmans, 2000), and MgO's barriers on GaN are 2.3 eV for holes and 0.1 for electrons, against a measured 1.2 and 2.8 (Supardan and colleagues, 2019)."], "quench_ps": 13.8, "partly_crystallised": false, "strongest_bragg_peak_of_the_cations": 0.233, "barriers_ev": {"electrons": -0.237, "holes": 1.977}, "r2scan_gap_at_one_k_point_ev": 1.815, "largest_force_left_ev_angstrom": 0.333, "structure_from_learned_potential": {"lattice_angstrom": [[9.228, 5.328, 0.0], [-9.228, 5.328, 0.0], [0.0, 0.0, 46.589]], "sites_fractional": [["Si", 0.0011, 0.5058, 0.5877], ["Si", 0.1698, 0.8444, 0.5891], ["Si", 0.9999, 0.0093, 0.5889], ["Si", 0.1692, 0.3386, 0.588], ["Si", 0.3377, 0.676, 0.5895], ["Si", 0.3322, 0.1711, 0.5863], ["Si", 0.4993, 0.5021, 0.5884], ["Si", 0.6637, 0.8397, 0.5893], ["Si", 0.4991, 0.0053, 0.5878], ["Si", 0.6686, 0.335, 0.5871], ["Si", 0.8352, 0.6715, 0.5899], ["Si", 0.8369, 0.1729, 0.5875], ["C", 0.1683, 0.674, 0.5762], ["C", 0.334, 0.0056, 0.5738], ["C", 0.1661, 0.1714, 0.5739], ["C", 0.3347, 0.5063, 0.5753], ["C", 0.4999, 0.839, 0.5741], ["C", 0.5018, 0.3369, 0.5744], ["C", 0.6675, 0.6712, 0.5765], ["C", 0.8328, 0.0038, 0.575], ["C", 0.6686, 0.1688, 0.5742], ["C", 0.8343, 0.5055, 0.5746], ["C", 0.0002, 0.8398, 0.5762], ["C", 0.0033, 0.3396, 0.5743], ["Si", 0.1672, 0.6682, 0.5349], ["Si", 0.3333, 0.0005, 0.5339], ["Si", 0.1661, 0.1671, 0.5339], ["Si", 0.3335, 0.5013, 0.5346], ["Si", 0.5, 0.8342, 0.5343], ["Si", 0.5004, 0.334, 0.534], ["Si", 0.6669, 0.6675, 0.535], ["Si", 0.8329, 0.0004, 0.5344], ["Si", 0.6669, 0.1664, 0.534], ["Si", 0.8335, 0.5013, 0.5342], ["Si", 0.9999, 0.8345, 0.5349], ["Si", 0.0007, 0.3344, 0.534], ["C", 0.1667, 0.5, 0.5208], ["C", 0.3333, 0.8333, 0.5208], ["C", 0.1667, 1.0, 0.5208], ["C", 0.3333, 0.3333, 0.5208], ["C", 0.5, 0.6667, 0.5208], ["C", 0.5, 0.1667, 0.5208], ["C", 0.6667, 0.5, 0.5208], ["C", 0.8333, 0.8333, 0.5208], ["C", 0.6667, 1.0, 0.5208], ["C", 0.8333, 0.3333, 0.5208], ["C", 0.0, 0.6667, 0.5208], ["C", 0.0, 0.1667, 0.5208], ["Si", 0.1667, 0.5, 0.4801], ["Si", 0.3333, 0.8333, 0.4801], ["Si", 0.1667, 1.0, 0.4801], ["Si", 0.3333, 0.3333, 0.4801], ["Si", 0.5, 0.6667, 0.4801], ["Si", 0.5, 0.1667, 0.4801], ["Si", 0.6667, 0.5, 0.4801], ["Si", 0.8333, 0.8333, 0.4801], ["Si", 0.6667, 1.0, 0.4801], ["Si", 0.8333, 0.3333, 0.4801], ["Si", 0.0, 0.6667, 0.4801], ["Si", 0.0, 0.1667, 0.4801], ["C", 0.1667, 0.6667, 0.4666], ["C", 0.3333, 0.0, 0.4666], ["C", 0.1667, 0.1667, 0.4666], ["C", 0.3333, 0.5, 0.4666], ["C", 0.5, 0.8333, 0.4666], ["C", 0.5, 0.3333, 0.4666], ["C", 0.6667, 0.6667, 0.4666], ["C", 0.8333, 0.0, 0.4666], ["C", 0.6667, 0.1667, 0.4666], ["C", 0.8333, 0.5, 0.4666], ["C", 0.0, 0.8333, 0.4666], ["C", 0.0, 0.3333, 0.4666], ["Si", 0.1667, 0.6667, 0.4261], ["Si", 0.3333, 0.0, 0.4261], ["Si", 0.1667, 0.1667, 0.4261], ["Si", 0.3333, 0.5, 0.4261], ["Si", 0.5, 0.8333, 0.4261], ["Si", 0.5, 0.3333, 0.4261], ["Si", 0.6667, 0.6667, 0.4261], ["Si", 0.8333, 0.0, 0.4261], ["Si", 0.6667, 0.1667, 0.4261], ["Si", 0.8333, 0.5, 0.4261], ["Si", 0.0, 0.8333, 0.4261], ["Si", 0.0, 0.3333, 0.4261], ["C", 1.0, 0.5, 0.4127], ["C", 0.1667, 0.8333, 0.4127], ["C", 0.0, 0.0, 0.4127], ["C", 0.1667, 0.3333, 0.4127], ["C", 0.3333, 0.6667, 0.4127], ["C", 0.3333, 0.1667, 0.4127], ["C", 0.5, 0.5, 0.4127], ["C", 0.6667, 0.8333, 0.4127], ["C", 0.5, 1.0, 0.4127], ["C", 0.6667, 0.3333, 0.4127], ["C", 0.8333, 0.6667, 0.4127], ["C", 0.8333, 0.1667, 0.4127], ["Si", 1.0, 0.5, 0.372], ["Si", 0.1667, 0.8333, 0.372], ["Si", 0.0, 0.0, 0.372], ["Si", 0.1667, 0.3333, 0.372], ["Si", 0.3333, 0.6667, 0.372], ["Si", 0.3333, 0.1667, 0.372], ["Si", 0.5, 0.5, 0.372], ["Si", 0.6667, 0.8333, 0.372], ["Si", 0.5, 1.0, 0.372], ["Si", 0.6667, 0.3333, 0.372], ["Si", 0.8333, 0.6667, 0.372], ["Si", 0.8333, 0.1667, 0.372], ["C", 0.1667, 0.6667, 0.3585], ["C", 0.3333, 0.0, 0.3585], ["C", 0.1667, 0.1667, 0.3585], ["C", 0.3333, 0.5, 0.3585], ["C", 0.5, 0.8333, 0.3585], ["C", 0.5, 0.3333, 0.3585], ["C", 0.6667, 0.6667, 0.3585], ["C", 0.8333, 0.0, 0.3585], ["C", 0.6667, 0.1667, 0.3585], ["C", 0.8333, 0.5, 0.3585], ["C", 0.0, 0.8333, 0.3585], ["C", 0.0, 0.3333, 0.3585], ["H", 0.1667, 0.6667, 0.3355], ["H", 0.3333, 0.0, 0.3355], ["H", 0.1667, 0.1667, 0.3355], ["H", 0.3333, 0.5, 0.3355], ["H", 0.5, 0.8333, 0.3355], ["H", 0.5, 0.3333, 0.3355], ["H", 0.6667, 0.6667, 0.3355], ["H", 0.8333, 0.0, 0.3355], ["H", 0.6667, 0.1667, 0.3355], ["H", 0.8333, 0.5, 0.3355], ["H", 0.0, 0.8333, 0.3355], ["H", 0.0, 0.3333, 0.3355], ["Si", 0.9943, 0.4921, 0.0014], ["Si", 0.1522, 0.8159, 0.9958], ["Si", 0.0081, 0.005, 0.998], ["Si", 0.1638, 0.333, 0.9994], ["Si", 0.3345, 0.6677, 0.9982], ["Si", 0.3333, 0.1688, 0.9998], ["Si", 0.5013, 0.5015, 0.0007], ["Si", 0.6721, 0.839, 0.9996], ["Si", 0.5027, 0.9991, 0.9987], ["Si", 0.6629, 0.3281, 0.0017], ["Si", 0.8304, 0.663, 0.0003], ["Si", 0.8366, 0.1668, 0.0027], ["C", 0.1649, 0.6617, 0.0126], ["C", 0.3285, 0.9937, 0.0096], ["C", 0.1686, 0.1691, 0.0136], ["C", 0.333, 0.5004, 0.0122], ["C", 0.501, 0.833, 0.0128], ["C", 0.499, 0.3333, 0.0144], ["C", 0.6668, 0.6688, 0.0131], ["C", 0.8395, 0.0008, 0.0137], ["C", 0.6662, 0.1639, 0.0143], ["C", 0.8303, 0.497, 0.0144], ["C", 0.9988, 0.8327, 0.012], ["C", 0.001, 0.3323, 0.0151], ["Si", 0.1668, 0.6665, 0.0534], ["Si", 0.3316, 0.9979, 0.0525], ["Si", 0.1668, 0.1671, 0.0538], ["Si", 0.333, 0.5001, 0.0535], ["Si", 0.5, 0.8333, 0.0535], ["Si", 0.4995, 0.3333, 0.0544], ["Si", 0.6668, 0.6674, 0.0539], ["Si", 0.8349, 0.9998, 0.054], ["Si", 0.6662, 0.1659, 0.0544], ["Si", 0.8328, 0.4996, 0.0544], ["Si", 0.0004, 0.8337, 0.0531], ["Si", 0.0006, 0.3334, 0.0548], ["C", 0.1667, 0.5, 0.0674], ["C", 0.3333, 0.8333, 0.0674], ["C", 0.1667, 1.0, 0.0674], ["C", 0.3333, 0.3333, 0.0674], ["C", 0.5, 0.6667, 0.0674], ["C", 0.5, 0.1667, 0.0674], ["C", 0.6667, 0.5, 0.0674], ["C", 0.8333, 0.8333, 0.0674], ["C", 0.6667, 1.0, 0.0674], ["C", 0.8333, 0.3333, 0.0674], ["C", 0.0, 0.6667, 0.0674], ["C", 0.0, 0.1667, 0.0674], ["Si", 0.1667, 0.5, 0.1081], ["Si", 0.3333, 0.8333, 0.1081], ["Si", 0.1667, 1.0, 0.1081], ["Si", 0.3333, 0.3333, 0.1081], ["Si", 0.5, 0.6667, 0.1081], ["Si", 0.5, 0.1667, 0.1081], ["Si", 0.6667, 0.5, 0.1081], ["Si", 0.8333, 0.8333, 0.1081], ["Si", 0.6667, 1.0, 0.1081], ["Si", 0.8333, 0.3333, 0.1081], ["Si", 0.0, 0.6667, 0.1081], ["Si", 0.0, 0.1667, 0.1081], ["C", 0.1667, 0.6667, 0.1216], ["C", 0.3333, 0.0, 0.1216], ["C", 0.1667, 0.1667, 0.1216], ["C", 0.3333, 0.5, 0.1216], ["C", 0.5, 0.8333, 0.1216], ["C", 0.5, 0.3333, 0.1216], ["C", 0.6667, 0.6667, 0.1216], ["C", 0.8333, 0.0, 0.1216], ["C", 0.6667, 0.1667, 0.1216], ["C", 0.8333, 0.5, 0.1216], ["C", 0.0, 0.8333, 0.1216], ["C", 0.0, 0.3333, 0.1216], ["Si", 0.1667, 0.6667, 0.1621], ["Si", 0.3333, 0.0, 0.1621], ["Si", 0.1667, 0.1667, 0.1621], ["Si", 0.3333, 0.5, 0.1621], ["Si", 0.5, 0.8333, 0.1621], ["Si", 0.5, 0.3333, 0.1621], ["Si", 0.6667, 0.6667, 0.1621], ["Si", 0.8333, 0.0, 0.1621], ["Si", 0.6667, 0.1667, 0.1621], ["Si", 0.8333, 0.5, 0.1621], ["Si", 0.0, 0.8333, 0.1621], ["Si", 0.0, 0.3333, 0.1621], ["C", 1.0, 0.5, 0.1755], ["C", 0.1667, 0.8333, 0.1755], ["C", 0.0, 0.0, 0.1755], ["C", 0.1667, 0.3333, 0.1755], ["C", 0.3333, 0.6667, 0.1755], ["C", 0.3333, 0.1667, 0.1755], ["C", 0.5, 0.5, 0.1755], ["C", 0.6667, 0.8333, 0.1755], ["C", 0.5, 1.0, 0.1755], ["C", 0.6667, 0.3333, 0.1755], ["C", 0.8333, 0.6667, 0.1755], ["C", 0.8333, 0.1667, 0.1755], ["Si", 1.0, 0.5, 0.2162], ["Si", 0.1667, 0.8333, 0.2162], ["Si", 0.0, 0.0, 0.2162], ["Si", 0.1667, 0.3333, 0.2162], ["Si", 0.3333, 0.6667, 0.2162], ["Si", 0.3333, 0.1667, 0.2162], ["Si", 0.5, 0.5, 0.2162], ["Si", 0.6667, 0.8333, 0.2162], ["Si", 0.5, 1.0, 0.2162], ["Si", 0.6667, 0.3333, 0.2162], ["Si", 0.8333, 0.6667, 0.2162], ["Si", 0.8333, 0.1667, 0.2162], ["C", 0.1667, 0.6667, 0.2297], ["C", 0.3333, 0.0, 0.2297], ["C", 0.1667, 0.1667, 0.2297], ["C", 0.3333, 0.5, 0.2297], ["C", 0.5, 0.8333, 0.2297], ["C", 0.5, 0.3333, 0.2297], ["C", 0.6667, 0.6667, 0.2297], ["C", 0.8333, 0.0, 0.2297], ["C", 0.6667, 0.1667, 0.2297], ["C", 0.8333, 0.5, 0.2297], ["C", 0.0, 0.8333, 0.2297], ["C", 0.0, 0.3333, 0.2297], ["H", 0.1667, 0.6667, 0.2527], ["H", 0.3333, 0.0, 0.2527], ["H", 0.1667, 0.1667, 0.2527], ["H", 0.3333, 0.5, 0.2527], ["H", 0.5, 0.8333, 0.2527], ["H", 0.5, 0.3333, 0.2527], ["H", 0.6667, 0.6667, 0.2527], ["H", 0.8333, 0.0, 0.2527], ["H", 0.6667, 0.1667, 0.2527], ["H", 0.8333, 0.5, 0.2527], ["H", 0.0, 0.8333, 0.2527], ["H", 0.0, 0.3333, 0.2527], ["O", 0.6786, 0.283, 0.825], ["Ti", 0.3593, 0.341, 0.6488], ["Ti", 0.5289, 0.0781, 0.7328], ["O", 0.3471, 0.5944, 0.9011], ["Ti", 0.8511, 0.6493, 0.6643], ["O", 0.4845, 0.0053, 0.6228], ["O", 0.309, 0.7654, 0.7877], ["O", 0.2854, 0.547, 0.8334], ["O", 0.5023, 0.9045, 0.7518], ["O", 0.3199, 0.2427, 0.719], ["O", 0.1727, 0.3289, 0.6233], ["Ti", 0.1311, 0.1535, 0.7066], ["O", 0.2026, 0.3439, 0.7879], ["O", 0.5645, 0.8752, 0.9158], ["Ti", 0.4692, 0.9371, 0.7968], ["Ta", 0.9732, 0.3073, 0.9359], ["Ti", 0.6454, 0.8978, 0.836], ["O", 0.1848, 0.9939, 0.68], ["O", 0.455, 0.4606, 0.6818], ["O", 0.6143, 0.5004, 0.7228], ["O", 0.6138, 0.2225, 0.7023], ["O", 0.4062, 0.0789, 0.8016], ["O", 0.8428, 0.1697, 0.9677], ["O", 0.9891, 0.4713, 0.9167], ["O", 0.0128, 0.7303, 0.7481], ["Ti", 0.9774, 0.8762, 0.7641], ["O", 0.6151, 0.8555, 0.7969], ["O", 0.3405, 0.6775, 0.9631], ["O", 0.5983, 0.7429, 0.8589], ["O", 0.7406, 0.1085, 0.7287], ["O", 0.8045, 0.0774, 0.836], ["O", 0.1265, 0.6802, 0.8629], ["O", 0.4902, 0.9201, 0.8356], ["Ti", 0.8113, 0.2771, 0.7068], ["O", 0.9189, 0.0938, 0.7688], ["O", 0.1441, 0.3278, 0.9644], ["O", 0.0843, 0.2384, 0.9152], ["O", 0.7585, 0.4615, 0.7771], ["O", 0.9391, 0.0461, 0.6811], ["O", 0.8026, 0.1653, 0.9181], ["Ti", 0.677, 0.007, 0.9427], ["O", 0.1696, 0.017, 0.9097], ["O", 0.667, 0.0059, 0.6689], ["Ta", 0.588, 0.2991, 0.7908], ["Ta", 0.3181, 0.0162, 0.6512], ["O", 0.5286, 0.2238, 0.7528], ["O", 0.8438, 0.6725, 0.6251], ["O", 0.021, 0.7251, 0.6837], ["Ti", 0.3247, 0.376, 0.8202], ["O", 0.6811, 0.3232, 0.6217], ["O", 0.8235, 0.6408, 0.9657], ["O", 0.0438, 0.0309, 0.9631], ["Ti", 0.8174, 0.2359, 0.818], ["O", 0.3557, 0.6981, 0.6242], ["O", 0.923, 0.3375, 0.7848], ["Ti", 0.3071, 0.6859, 0.751], ["O", 0.074, 0.2589, 0.7261], ["O", 0.9673, 0.3817, 0.8412], ["O", 0.2242, 0.1927, 0.8308], ["O", 0.5218, 0.7374, 0.6777], ["Ti", 0.4978, 0.3227, 0.7047], ["O", 0.6377, 0.3099, 0.9667], ["Ta", 0.1462, 0.8448, 0.7131], ["Ti", 0.7427, 0.9137, 0.6852], ["O", 0.341, 0.1945, 0.9648], ["O", 0.9884, 0.497, 0.6231], ["O", 0.969, 0.4652, 0.9666], ["O", 0.9153, 0.2894, 0.6728], ["O", 0.6488, 0.8508, 0.6237], ["O", 0.6879, 0.8448, 0.7232], ["O", 0.2309, 0.7282, 0.7206], ["Ti", 0.4964, 0.844, 0.6481], ["O", 0.8599, 0.1966, 0.6228], ["O", 0.7922, 0.8165, 0.7683], ["O", 0.53, 0.0076, 0.9636], ["O", 0.3442, 0.9978, 0.7225], ["O", 0.7262, 0.4871, 0.9215], ["O", 0.0818, 0.9346, 0.7964], ["Ti", 0.1608, 0.8517, 0.8895], ["O", 0.3756, 0.9, 0.6696], ["O", 0.1352, 0.5182, 0.7581], ["O", 0.0272, 0.6136, 0.8023], ["O", 0.7908, 0.4588, 0.6708], ["Ta", 0.189, 0.1592, 0.934], ["O", 0.2103, 0.9463, 0.8542], ["Ti", 0.0602, 0.3074, 0.7646], ["O", 0.6908, 0.8685, 0.965], ["Ta", 0.5522, 0.3858, 0.941], ["O", 0.9856, 0.731, 0.9069], ["O", 0.4266, 0.439, 0.8556], ["O", 0.184, 0.8759, 0.6239], ["Ta", 0.938, 0.6058, 0.9376], ["O", 0.75, 0.725, 0.6816], ["Ti", 0.4184, 0.5919, 0.8657], ["Ti", 0.8394, 0.3601, 0.6436], ["O", 0.9971, 0.0381, 0.6238], ["O", 0.4346, 0.2288, 0.6666], ["Ta", 0.1105, 0.5679, 0.833], ["O", 0.1043, 0.7598, 0.9622], ["O", 0.2868, 0.8274, 0.9102], ["O", 0.0676, 0.9739, 0.7296], ["O", 0.4777, 0.3833, 0.7999], ["Ta", 0.5545, 0.6292, 0.7083], ["Ti", 0.2311, 0.0325, 0.8212], ["Ti", 0.3812, 0.7413, 0.9253], ["O", 0.8922, 0.4243, 0.7299], ["Ta", 0.7234, 0.9591, 0.7613], ["O", 0.4816, 0.4773, 0.6232], ["Ti", 0.0027, 0.1769, 0.6483], ["Ti", 0.9476, 0.5258, 0.7665], ["O", 0.1799, 0.2524, 0.6704], ["O", 0.4206, 0.6121, 0.7361], ["O", 0.3239, 0.1708, 0.6215], ["O", 0.3888, 0.3001, 0.9172], ["O", 0.6659, 0.1049, 0.7853], ["O", 0.5137, 0.5036, 0.965]]}, "structure_after_r2scan": {"lattice_angstrom": [[9.228, 5.328, 0.0], [-9.228, 5.328, 0.0], [0.0, 0.0, 46.589]], "sites_fractional": [["Si", 0.999, 0.501, 0.5877], ["Si", 0.1676, 0.8406, 0.5889], ["Si", 0.9987, 0.0047, 0.5882], ["Si", 0.1677, 0.3346, 0.5879], ["Si", 0.3347, 0.6708, 0.5887], ["Si", 0.3316, 0.1674, 0.5861], ["Si", 0.4976, 0.4979, 0.5886], ["Si", 0.6643, 0.8361, 0.5908], ["Si", 0.4975, 0.0013, 0.5881], ["Si", 0.6675, 0.3316, 0.5871], ["Si", 0.8349, 0.6676, 0.5893], ["Si", 0.8353, 0.1686, 0.5871], ["C", 0.1661, 0.6702, 0.5762], ["C", 0.3333, 0.002, 0.5739], ["C", 0.1658, 0.1682, 0.5739], ["C", 0.3334, 0.5026, 0.5753], ["C", 0.5004, 0.8358, 0.575], ["C", 0.5009, 0.3339, 0.5745], ["C", 0.6662, 0.6681, 0.5771], ["C", 0.8307, 0.9995, 0.5751], ["C", 0.6664, 0.1649, 0.5744], ["C", 0.833, 0.5016, 0.5745], ["C", 0.9993, 0.8364, 0.5757], ["C", 0.002, 0.336, 0.5743], ["Si", 0.1665, 0.6674, 0.5347], ["Si", 0.3333, 1.0, 0.5339], ["Si", 0.1661, 0.1666, 0.5338], ["Si", 0.3333, 0.5005, 0.5345], ["Si", 0.5005, 0.8339, 0.5345], ["Si", 0.5004, 0.3336, 0.534], ["Si", 0.6665, 0.667, 0.5352], ["Si", 0.8322, 0.9993, 0.5344], ["Si", 0.6664, 0.1657, 0.534], ["Si", 0.8332, 0.5004, 0.5342], ["Si", 0.9998, 0.834, 0.5347], ["Si", 0.0006, 0.3339, 0.534], ["C", 0.1667, 0.5, 0.5208], ["C", 0.3333, 0.8333, 0.5208], ["C", 0.1667, 1.0, 0.5208], ["C", 0.3333, 0.3333, 0.5208], ["C", 0.5, 0.6667, 0.5208], ["C", 0.5, 0.1667, 0.5208], ["C", 0.6667, 0.5, 0.5208], ["C", 0.8333, 0.8333, 0.5208], ["C", 0.6667, 1.0, 0.5208], ["C", 0.8333, 0.3333, 0.5208], ["C", 0.0, 0.6667, 0.5208], ["C", 0.0, 0.1667, 0.5208], ["Si", 0.1667, 0.5, 0.4801], ["Si", 0.3333, 0.8333, 0.4801], ["Si", 0.1667, 1.0, 0.4801], ["Si", 0.3333, 0.3333, 0.4801], ["Si", 0.5, 0.6667, 0.4801], ["Si", 0.5, 0.1667, 0.4801], ["Si", 0.6667, 0.5, 0.4801], ["Si", 0.8333, 0.8333, 0.4801], ["Si", 0.6667, 1.0, 0.4801], ["Si", 0.8333, 0.3333, 0.4801], ["Si", 0.0, 0.6667, 0.4801], ["Si", 0.0, 0.1667, 0.4801], ["C", 0.1667, 0.6667, 0.4666], ["C", 0.3333, 0.0, 0.4666], ["C", 0.1667, 0.1667, 0.4666], ["C", 0.3333, 0.5, 0.4666], ["C", 0.5, 0.8333, 0.4666], ["C", 0.5, 0.3333, 0.4666], ["C", 0.6667, 0.6667, 0.4666], ["C", 0.8333, 0.0, 0.4666], ["C", 0.6667, 0.1667, 0.4666], ["C", 0.8333, 0.5, 0.4666], ["C", 0.0, 0.8333, 0.4666], ["C", 0.0, 0.3333, 0.4666], ["Si", 0.1667, 0.6667, 0.4261], ["Si", 0.3333, 0.0, 0.4261], ["Si", 0.1667, 0.1667, 0.4261], ["Si", 0.3333, 0.5, 0.4261], ["Si", 0.5, 0.8333, 0.4261], ["Si", 0.5, 0.3333, 0.4261], ["Si", 0.6667, 0.6667, 0.4261], ["Si", 0.8333, 0.0, 0.4261], ["Si", 0.6667, 0.1667, 0.4261], ["Si", 0.8333, 0.5, 0.4261], ["Si", 0.0, 0.8333, 0.4261], ["Si", 0.0, 0.3333, 0.4261], ["C", 1.0, 0.5, 0.4127], ["C", 0.1667, 0.8333, 0.4127], ["C", 0.0, 0.0, 0.4127], ["C", 0.1667, 0.3333, 0.4127], ["C", 0.3333, 0.6667, 0.4127], ["C", 0.3333, 0.1667, 0.4127], ["C", 0.5, 0.5, 0.4127], ["C", 0.6667, 0.8333, 0.4127], ["C", 0.5, 1.0, 0.4127], ["C", 0.6667, 0.3333, 0.4127], ["C", 0.8333, 0.6667, 0.4127], ["C", 0.8333, 0.1667, 0.4127], ["Si", 1.0, 0.5, 0.372], ["Si", 0.1667, 0.8333, 0.372], ["Si", 0.0, 0.0, 0.372], ["Si", 0.1667, 0.3333, 0.372], ["Si", 0.3333, 0.6667, 0.372], ["Si", 0.3333, 0.1667, 0.372], ["Si", 0.5, 0.5, 0.372], ["Si", 0.6667, 0.8333, 0.372], ["Si", 0.5, 1.0, 0.372], ["Si", 0.6667, 0.3333, 0.372], ["Si", 0.8333, 0.6667, 0.372], ["Si", 0.8333, 0.1667, 0.372], ["C", 0.1667, 0.6667, 0.3585], ["C", 0.3333, 0.0, 0.3585], ["C", 0.1667, 0.1667, 0.3585], ["C", 0.3333, 0.5, 0.3585], ["C", 0.5, 0.8333, 0.3585], ["C", 0.5, 0.3333, 0.3585], ["C", 0.6667, 0.6667, 0.3585], ["C", 0.8333, 0.0, 0.3585], ["C", 0.6667, 0.1667, 0.3585], ["C", 0.8333, 0.5, 0.3585], ["C", 0.0, 0.8333, 0.3585], ["C", 0.0, 0.3333, 0.3585], ["H", 0.1667, 0.6667, 0.3355], ["H", 0.3333, 0.0, 0.3355], ["H", 0.1667, 0.1667, 0.3355], ["H", 0.3333, 0.5, 0.3355], ["H", 0.5, 0.8333, 0.3355], ["H", 0.5, 0.3333, 0.3355], ["H", 0.6667, 0.6667, 0.3355], ["H", 0.8333, 0.0, 0.3355], ["H", 0.6667, 0.1667, 0.3355], ["H", 0.8333, 0.5, 0.3355], ["H", 0.0, 0.8333, 0.3355], ["H", 0.0, 0.3333, 0.3355], ["Si", 0.9945, 0.4919, 0.0017], ["Si", 0.1531, 0.8167, 0.9961], ["Si", 0.0079, 0.0042, 0.9987], ["Si", 0.164, 0.3321, 0.9995], ["Si", 0.3351, 0.6671, 0.9975], ["Si", 0.3339, 0.1694, 0.0005], ["Si", 0.5022, 0.5016, 0.0009], ["Si", 0.6719, 0.8387, 0.9998], ["Si", 0.5029, 0.9995, 0.999], ["Si", 0.6631, 0.3281, 0.002], ["Si", 0.8311, 0.6632, 0.0008], ["Si", 0.8364, 0.1664, 0.0028], ["C", 0.1658, 0.6617, 0.0122], ["C", 0.3289, 0.9942, 0.0097], ["C", 0.1687, 0.1688, 0.0139], ["C", 0.3332, 0.5001, 0.0119], ["C", 0.5004, 0.8325, 0.0126], ["C", 0.4999, 0.3338, 0.0147], ["C", 0.6673, 0.669, 0.0132], ["C", 0.8392, 0.0005, 0.0138], ["C", 0.6665, 0.164, 0.0144], ["C", 0.8307, 0.4969, 0.0145], ["C", 0.9992, 0.8324, 0.0122], ["C", 0.0011, 0.3321, 0.015], ["Si", 0.167, 0.6663, 0.0533], ["Si", 0.3316, 0.9978, 0.0527], ["Si", 0.1667, 0.1671, 0.054], ["Si", 0.333, 0.5, 0.0534], ["Si", 0.4998, 0.8329, 0.0534], ["Si", 0.4996, 0.3336, 0.0546], ["Si", 0.6669, 0.6675, 0.054], ["Si", 0.8349, 0.9997, 0.0541], ["Si", 0.6663, 0.1659, 0.0545], ["Si", 0.8327, 0.4993, 0.0545], ["Si", 0.0003, 0.8336, 0.0533], ["Si", 0.0006, 0.3332, 0.0548], ["C", 0.1667, 0.5, 0.0674], ["C", 0.3333, 0.8333, 0.0674], ["C", 0.1667, 1.0, 0.0674], ["C", 0.3333, 0.3333, 0.0674], ["C", 0.5, 0.6667, 0.0674], ["C", 0.5, 0.1667, 0.0674], ["C", 0.6667, 0.5, 0.0674], ["C", 0.8333, 0.8333, 0.0674], ["C", 0.6667, 1.0, 0.0674], ["C", 0.8333, 0.3333, 0.0674], ["C", 0.0, 0.6667, 0.0674], ["C", 0.0, 0.1667, 0.0674], ["Si", 0.1667, 0.5, 0.1081], ["Si", 0.3333, 0.8333, 0.1081], ["Si", 0.1667, 1.0, 0.1081], ["Si", 0.3333, 0.3333, 0.1081], ["Si", 0.5, 0.6667, 0.1081], ["Si", 0.5, 0.1667, 0.1081], ["Si", 0.6667, 0.5, 0.1081], ["Si", 0.8333, 0.8333, 0.1081], ["Si", 0.6667, 1.0, 0.1081], ["Si", 0.8333, 0.3333, 0.1081], ["Si", 0.0, 0.6667, 0.1081], ["Si", 0.0, 0.1667, 0.1081], ["C", 0.1667, 0.6667, 0.1216], ["C", 0.3333, 0.0, 0.1216], ["C", 0.1667, 0.1667, 0.1216], ["C", 0.3333, 0.5, 0.1216], ["C", 0.5, 0.8333, 0.1216], ["C", 0.5, 0.3333, 0.1216], ["C", 0.6667, 0.6667, 0.1216], ["C", 0.8333, 0.0, 0.1216], ["C", 0.6667, 0.1667, 0.1216], ["C", 0.8333, 0.5, 0.1216], ["C", 0.0, 0.8333, 0.1216], ["C", 0.0, 0.3333, 0.1216], ["Si", 0.1667, 0.6667, 0.1621], ["Si", 0.3333, 0.0, 0.1621], ["Si", 0.1667, 0.1667, 0.1621], ["Si", 0.3333, 0.5, 0.1621], ["Si", 0.5, 0.8333, 0.1621], ["Si", 0.5, 0.3333, 0.1621], ["Si", 0.6667, 0.6667, 0.1621], ["Si", 0.8333, 0.0, 0.1621], ["Si", 0.6667, 0.1667, 0.1621], ["Si", 0.8333, 0.5, 0.1621], ["Si", 0.0, 0.8333, 0.1621], ["Si", 0.0, 0.3333, 0.1621], ["C", 1.0, 0.5, 0.1755], ["C", 0.1667, 0.8333, 0.1755], ["C", 0.0, 0.0, 0.1755], ["C", 0.1667, 0.3333, 0.1755], ["C", 0.3333, 0.6667, 0.1755], ["C", 0.3333, 0.1667, 0.1755], ["C", 0.5, 0.5, 0.1755], ["C", 0.6667, 0.8333, 0.1755], ["C", 0.5, 1.0, 0.1755], ["C", 0.6667, 0.3333, 0.1755], ["C", 0.8333, 0.6667, 0.1755], ["C", 0.8333, 0.1667, 0.1755], ["Si", 1.0, 0.5, 0.2162], ["Si", 0.1667, 0.8333, 0.2162], ["Si", 0.0, 0.0, 0.2162], ["Si", 0.1667, 0.3333, 0.2162], ["Si", 0.3333, 0.6667, 0.2162], ["Si", 0.3333, 0.1667, 0.2162], ["Si", 0.5, 0.5, 0.2162], ["Si", 0.6667, 0.8333, 0.2162], ["Si", 0.5, 1.0, 0.2162], ["Si", 0.6667, 0.3333, 0.2162], ["Si", 0.8333, 0.6667, 0.2162], ["Si", 0.8333, 0.1667, 0.2162], ["C", 0.1667, 0.6667, 0.2297], ["C", 0.3333, 0.0, 0.2297], ["C", 0.1667, 0.1667, 0.2297], ["C", 0.3333, 0.5, 0.2297], ["C", 0.5, 0.8333, 0.2297], ["C", 0.5, 0.3333, 0.2297], ["C", 0.6667, 0.6667, 0.2297], ["C", 0.8333, 0.0, 0.2297], ["C", 0.6667, 0.1667, 0.2297], ["C", 0.8333, 0.5, 0.2297], ["C", 0.0, 0.8333, 0.2297], ["C", 0.0, 0.3333, 0.2297], ["H", 0.1667, 0.6667, 0.2527], ["H", 0.3333, 0.0, 0.2527], ["H", 0.1667, 0.1667, 0.2527], ["H", 0.3333, 0.5, 0.2527], ["H", 0.5, 0.8333, 0.2527], ["H", 0.5, 0.3333, 0.2527], ["H", 0.6667, 0.6667, 0.2527], ["H", 0.8333, 0.0, 0.2527], ["H", 0.6667, 0.1667, 0.2527], ["H", 0.8333, 0.5, 0.2527], ["H", 0.0, 0.8333, 0.2527], ["H", 0.0, 0.3333, 0.2527], ["O", 0.7091, 0.2906, 0.8201], ["Ti", 0.3578, 0.328, 0.6483], ["Ti", 0.5368, 0.0761, 0.7369], ["O", 0.3653, 0.5883, 0.8981], ["Ti", 0.8609, 0.6385, 0.6627], ["O", 0.4792, 0.9964, 0.6237], ["O", 0.3164, 0.7232, 0.7913], ["O", 0.3143, 0.5299, 0.8291], ["O", 0.4933, 0.8738, 0.7525], ["O", 0.3101, 0.2305, 0.7183], ["O", 0.1697, 0.3224, 0.6234], ["Ti", 0.1266, 0.1359, 0.7054], ["O", 0.2117, 0.317, 0.7852], ["O", 0.5617, 0.8701, 0.916], ["Ti", 0.4534, 0.9225, 0.7971], ["Ta", 0.9683, 0.3029, 0.9356], ["Ti", 0.6625, 0.9075, 0.8344], ["O", 0.1876, 0.9895, 0.6802], ["O", 0.4429, 0.4403, 0.6814], ["O", 0.6214, 0.4885, 0.7195], ["O", 0.6289, 0.2086, 0.7044], ["O", 0.3344, 0.997, 0.8036], ["O", 0.8429, 0.1676, 0.9677], ["O", 0.99, 0.4696, 0.9168], ["O", 0.0157, 0.7256, 0.7458], ["Ti", 0.9553, 0.8676, 0.7623], ["O", 0.6457, 0.8848, 0.795], ["O", 0.3412, 0.6733, 0.9621], ["O", 0.6083, 0.7415, 0.8541], ["O", 0.7348, 0.086, 0.7335], ["O", 0.8184, 0.0855, 0.8403], ["O", 0.1956, 0.706, 0.8519], ["O", 0.5089, 0.9325, 0.8345], ["Ti", 0.8219, 0.2469, 0.708], ["O", 0.9118, 0.0243, 0.7626], ["O", 0.1444, 0.3228, 0.9643], ["O", 0.0778, 0.2318, 0.9153], ["O", 0.7761, 0.4669, 0.7713], ["O", 0.9286, 0.0287, 0.6783], ["O", 0.7954, 0.1646, 0.9183], ["Ti", 0.6725, 0.003, 0.9431], ["O", 0.1795, 0.0171, 0.9133], ["O", 0.6519, 0.9897, 0.6697], ["Ta", 0.6161, 0.3063, 0.786], ["Ta", 0.3199, 0.0091, 0.6506], ["O", 0.5229, 0.243, 0.7476], ["O", 0.8492, 0.6674, 0.6243], ["O", 0.0286, 0.7159, 0.6837], ["Ti", 0.3348, 0.3545, 0.8194], ["O", 0.6795, 0.3176, 0.6218], ["O", 0.8256, 0.6419, 0.9661], ["O", 0.0447, 0.03, 0.9639], ["Ti", 0.8617, 0.2579, 0.8236], ["O", 0.3471, 0.6875, 0.6236], ["O", 0.9143, 0.2632, 0.7864], ["Ti", 0.3203, 0.671, 0.7502], ["O", 0.0519, 0.2322, 0.7251], ["O", 0.023, 0.4057, 0.8388], ["O", 0.2198, 0.1735, 0.8304], ["O", 0.5056, 0.7111, 0.6739], ["Ti", 0.4979, 0.3012, 0.7069], ["O", 0.6374, 0.3096, 0.9671], ["Ta", 0.1563, 0.8421, 0.712], ["Ti", 0.736, 0.8895, 0.6746], ["O", 0.3436, 0.1989, 0.9656], ["O", 0.985, 0.4872, 0.6233], ["O", 0.9669, 0.4637, 0.9667], ["O", 0.9143, 0.2738, 0.6724], ["O", 0.6539, 0.8456, 0.626], ["O", 0.6852, 0.8301, 0.7151], ["O", 0.229, 0.712, 0.7235], ["Ti", 0.4746, 0.8253, 0.6486], ["O", 0.8551, 0.186, 0.6225], ["O", 0.76, 0.7574, 0.7607], ["O", 0.5301, 0.0086, 0.9639], ["O", 0.3532, 0.9883, 0.724], ["O", 0.7283, 0.4872, 0.9224], ["O", 0.0253, 0.896, 0.798], ["Ti", 0.1589, 0.8587, 0.8928], ["O", 0.3539, 0.8757, 0.6705], ["O", 0.1377, 0.4986, 0.7604], ["O", 0.0262, 0.5974, 0.7974], ["O", 0.7955, 0.4516, 0.6703], ["Ta", 0.1897, 0.1651, 0.9357], ["O", 0.1415, 0.9166, 0.8569], ["Ti", 0.0696, 0.2977, 0.7635], ["O", 0.6897, 0.867, 0.9651], ["Ta", 0.5518, 0.3848, 0.9414], ["O", 0.9855, 0.7247, 0.9064], ["O", 0.4409, 0.4235, 0.8546], ["O", 0.1809, 0.8711, 0.6238], ["Ta", 0.9394, 0.6042, 0.9387], ["O", 0.7397, 0.6963, 0.6775], ["Ti", 0.4344, 0.5808, 0.8626], ["Ti", 0.8361, 0.3481, 0.6433], ["O", 0.9952, 0.0285, 0.6232], ["O", 0.4391, 0.2149, 0.6674], ["Ta", 0.1635, 0.5896, 0.823], ["O", 0.105, 0.7604, 0.9622], ["O", 0.2813, 0.8076, 0.9086], ["O", 0.071, 0.9588, 0.7282], ["O", 0.489, 0.3628, 0.8001], ["Ta", 0.5565, 0.6113, 0.704], ["Ti", 0.1804, 0.9911, 0.8222], ["Ti", 0.3814, 0.7269, 0.9233], ["O", 0.9069, 0.401, 0.7297], ["Ta", 0.7113, 0.9099, 0.7547], ["O", 0.4777, 0.4696, 0.6235], ["Ti", 0.0041, 0.1704, 0.6468], ["Ti", 0.968, 0.543, 0.7602], ["O", 0.1768, 0.2361, 0.6697], ["O", 0.4282, 0.5987, 0.7342], ["O", 0.3253, 0.1646, 0.6217], ["O", 0.3846, 0.3039, 0.9181], ["O", 0.5851, 0.1057, 0.7786], ["O", 0.5174, 0.5047, 0.9652]]}, "definitions": "The barrier for holes is the channel's valence edge less the insulator's, and that for electrons is the insulator's conduction edge less the channel's. By our own rule, the glass's valence edge passes over one filled level for every 20 anions, which in oxides usually puts it 0.2 to 0.7 eV under the highest, and with nitrogen can put it further. Its conduction edge passes over up to as many empty levels that are spread over fewer than ten atoms.", "run_times": ["r²SCAN and HSE06 on the channel's crystal (8 atoms): 8 s on 16 vCPUs (Intel Xeon).", "melt, quench and vibrations of the glass with PET-MAD, 6 runs (104 atoms): 1,724 to 2,009 s each on 4 vCPUs (AMD EPYC).", "r²SCAN relaxation of the glass in the DFT code, 6 runs (104 atoms): 278 to 1,046 s each on 16 vCPUs (AMD EPYC, Intel Xeon).", "levels of the glass in the DFT code, once with HSE06 and twice with dielectric-dependent PBE0, 6 runs (104 atoms): 408 to 972 s each on 16 vCPUs (AMD EPYC, Intel Xeon).", "melt and quench of the insulator on the channel with PET-MAD, 10 runs (284 atoms): 1,342 to 14,908 s each on 16 vCPUs (AMD EPYC).", "r²SCAN relaxation of the stack in the DFT code, 10 runs (380 atoms): 251 to 681 s each on 16 vCPUs (AMD EPYC, Intel Xeon)."]}